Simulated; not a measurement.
{"formula": "Nb3Ru3Pd2", "space_group": "Pmmm", "property": "Mössbauer parameters", "of": {"nucleus": "99Ru"}, "method": {"name": "r²SCAN", "program": "dft", "known_error": "In our tests its isomer shifts missed 11 measured ones by 0.06 mm/s on average, of a range of 1.9."}, "notes": ["The parameters are for atoms at rest. Velocities are for the γ ray of 89.4 keV. The coupling is eQVzz, for the excited level's tabulated quadrupole moment Q of +231 mb (Stone, IAEA, INDC(NDS)-0833, 2021). A site's number counts its element's sites in the structure's order.", "The isomer shift is against Ru metal, from the density at the nucleus by a straight line that is fitted to the measured shifts of 11 sites. Four of those are complex ions, which we calculated in salts of our own choice. We haven't compared this nucleus's calculated couplings with measured ones.", "Where the asymmetry is near 1, the signs and Vzz's axis say little."], "values": {"sites": {"Ru1": {"isomer_shift_mm_per_s": -0.02, "quadrupole_coupling_mm_per_s": 0.11, "Vzz_1e21_V_per_m2": 1.44, "asymmetry": 0.45, "Vzz_axis": "along b"}, "Ru2": {"isomer_shift_mm_per_s": -0.06, "quadrupole_coupling_mm_per_s": -0.17, "Vzz_1e21_V_per_m2": -2.21, "asymmetry": 0.89, "Vzz_axis": "along c"}, "Ru3": {"isomer_shift_mm_per_s": -0.01, "quadrupole_coupling_mm_per_s": -0.17, "Vzz_1e21_V_per_m2": -2.14, "asymmetry": 0.21, "Vzz_axis": "along b"}}, "mean_isomer_shift_mm_per_s": -0.03}, "structure": {"cell": {"a": 3.886, "b": 3.936, "c": 8.02}, "sites": [["Nb", "1a", 0, 0, 0], ["Nb", "2r", 0, 0.5, 0.2733], ["Ru", "1c", 0, 0, 0.5], ["Ru", "1f", 0.5, 0.5, 0], ["Ru", "1h", 0.5, 0.5, 0.5], ["Pd", "2s", 0.5, 0, 0.2564]], "relaxed_in": "r²SCAN", "starting_structure": "a calculated one from the Alexandria database"}, "ground_state": {"method": "r²SCAN", "program": "dft", "energy_above_hull_meV_per_atom": 99, "magnetic_order": "none"}, "notes_on_the_results": {"notes": ["At Ru2, a coarser mesh of k-points changes the quadrupole coupling by 0.01 mm/s.", "By Löwdin's projections, Ru1's d orbitals hold 7.31 electrons, and dxy + dx²−y² − (dxz + dyz)/2 − dz² is +0.12, with z along the axis of Vzz; Ru2's d orbitals hold 7.34 electrons, and dxy + dx²−y² − (dxz + dyz)/2 − dz² is +0.04, with z along the axis of Vzz; Ru3's d orbitals hold 7.32 electrons, and dxy + dx²−y² − (dxz + dyz)/2 − dz² is +0.08, with z along the axis of Vzz. These counts move charge from anions to cations, so they compare only between sites with like neighbours, and to about 0.03 electron. A positive imbalance makes Vzz more positive, but uneven p orbitals, which aren't counted, often outweigh it."]}, "run_times": {"this_property": ["r²SCAN single point with electric field gradients, 2 runs (8 atoms): 10 s (1,408 k-points) and 16 s (3,150 k-points) on 16 vCPUs (AMD EPYC).", "r²SCAN single point (8 atoms, 672 k-points): 72 s on 4 vCPUs (Intel Xeon).", "Together these used 12 vCPU-minutes."]}}